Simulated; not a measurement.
{"title": "Dissociative adsorption, on bare GaN(10-10): H₂ dissociates at a bond to H", "sort": "dissociative adsorption", "process": "Steps of this sort occur in chemical vapour and atomic layer deposition. These molecules and this surface are one of many combinations that were calculated for comparison, and need not be a working process.", "equation": "H₂ → H* + H*", "notation": "A star marks what is bound to the surface.", "surface": "bare GaN(10-10)", "molecules": ["H₂, hydrogen"], "series": [{"series": "on several surfaces: H₂ dissociates at a bond to H", "what_changes": "the surface", "here": "bare GaN(10-10)"}, {"series": "on bare GaN(10-10): HY dissociates at a bond to H", "what_changes": "the molecule HY", "here": "H₂"}], "method": {"slab": "The slab was cut from the bulk crystal, with 4 bilayers and a bare, relaxed back. The lowest 2 are held. The cell has r²SCAN+rVV10's own lattice constants. For this record DFT relaxed all but the 48 held atoms of the slab's 96 (Ga₄₈N₄₈), in a periodic cell of 10.85 by 10.35 Å at 118° (0.99 nm²) that is 25 Å high.", "dft": "Plane-wave PAW DFT in our DFT code, with a cutoff of 510 eV (around which the plane waves fade out), the Γ point alone, Gaussian smearing of 0.01 eV and a dipole correction. Each gas is one molecule in a box, at the same cutoff. Structures were converged on r²SCAN+rVV10's own forces, to 0.03 eV/Å unless a doubt says otherwise, by our optimiser, in which a learned potential only chooses the next point. Each energy is then a single point with a search for lower electronic states, magnetic ones included. The values in HSE06-D3(BJ), rev-vdW-DF2, RPBE and ωB97M-V are such single points on r²SCAN+rVV10's structures, and not those methods' own minima or saddles. RPBE has no dispersion term, so can put a state that dispersion binds, as it does a large adsorbed molecule, far too high.", "search": "Paths were searched with the potential PET-MAD (PET-MAD-S 1.6, learned from r²SCAN without spin), with D3(BJ) added. From 4 choices of reacting atoms it relaxed 190 poses with the bonds half made, tried to climb from 4 of them to saddles, and drove the bonds from 20 other starts, and found 20 paths, repeats included. The choices were of these sorts: with the molecule's H brought to an N atom bonded to three Ga, and its H to a Ga atom bonded to three N, across the bond between those; with the molecule's H brought to an N atom bonded to three Ga, and its H to a Ga atom bonded to three N; with the molecule's H brought to an N atom bonded to four Ga, and its H to a Ga atom bonded to three N, across the bond between those. A second learned potential made 122 further searches for saddles and relaxed 200 poses of the adsorbed gas. 3 of the lowest paths were then tried in DFT. The record gives one that runs downhill from the gas if there is one, and otherwise the lowest, preferring those without side reactions. Each saddle has a negative curvature in DFT, and was followed down on both sides. A lower path, or another reaction altogether, may exist. Any barrier between the gas and the path's start wasn't searched for in DFT.", "zero_point_terms": "They are harmonic, from the vibrations of 10 atoms at and around the reacting bonds, with all the others held. Each is for r²SCAN+rVV10's own states, and needn't suit a method whose value is between others.", "warnings": "The optimiser's points go through the program's interface for dynamics, which can warn of a trajectory's energy whenever the search jumps to an unrelated structure. A real change of electronic state at a given structure shows against its single point, and is then listed as a doubt."}, "known_errors": ["This sort of step missed our check against measurements. Against 2 measured activation energies of water's and methanol's sticking on Si(001), with zero-point terms added, r²SCAN+rVV10 was off by 0.45 eV on average (123% of their mean size), and too low in each. On the same structures the error was 0.27 eV (74%) in HSE06-D3(BJ), 0.33 eV (92%) in rev-vdW-DF2, 0.15 eV (40%) in RPBE. An apparent activation energy of sticking is only a rough measure of the saddle's energy from the gas. No precursor was checked.", "In 97 random steps of this kind, searched with one potential, a second search with twice the tries found a path more than 0.1 eV lower, or one with no barrier, in 16, where barriers averaged 0.9 eV. Three slower ones hadn't ended, and neither search can find a mechanism that wasn't among its routes.", "On our structures, mostly of non-metals, VASP's single points repeated 133 of r²SCAN+rVV10's barriers to 0.008 eV on average (1% of their mean size), and 159 reaction energies to 0.012 eV (1%). A finer k-mesh moved such values by under 0.01 eV on average (under 1%), and by 0.17 eV at most.", "Energies are electronic ones, extrapolated to no smearing, with no zero-point, thermal or entropy terms and no spin–orbit coupling. They hold for this slab and coverage, and the slab's size wasn't varied for this case."], "reacting_bonds": {"site_and_mechanism": "with the molecule's H brought to an N atom bonded to three Ga, and its H to a Ga atom bonded to three N", "bonds_to_form": ["H98–N93", "H97–Ga88"], "bonds_to_break": ["H98–H97"]}, "outcome": "One saddle was found on the path.", "values": [{"quantity": "barrier", "definition": "The energy of the saddle less that of the path's start.", "eV": {"r²SCAN+rVV10": 0.1, "HSE06-D3(BJ)": 0.11, "rev-vdW-DF2": 0.1, "RPBE": 0.16, "ωB97M-V": 0.24}, "agreement": "The slab's 4 methods with dispersion span 0.14 eV.", "zero_point_term_to_add_eV": {"r²SCAN+rVV10": 0.01}}, {"quantity": "saddle's energy from the gas", "definition": "The energy of the saddle less that of the reactants apart. It's negative where the saddle lies below the gas's level.", "eV": {"r²SCAN+rVV10": -0.08, "HSE06-D3(BJ)": -0.08, "rev-vdW-DF2": -0.02, "RPBE": 0.19, "ωB97M-V": 0.06}, "agreement": "The slab's 4 methods with dispersion disagree on the sign, and span 0.14 eV. RPBE, without dispersion, has the opposite sign to r²SCAN+rVV10.", "zero_point_term_to_add_eV": {"r²SCAN+rVV10": 0.11}}, {"quantity": "reverse barrier", "definition": "The energy of the saddle less that of the path's end.", "eV": {"r²SCAN+rVV10": 1.37, "HSE06-D3(BJ)": 1.44, "rev-vdW-DF2": 1.28, "RPBE": 1.33, "ωB97M-V": 1.58}, "agreement": "The slab's 4 methods with dispersion span 0.30 eV, or 22% of r²SCAN+rVV10's value.", "zero_point_term_to_add_eV": {"r²SCAN+rVV10": -0.12}}, {"quantity": "largest rise", "definition": "Each method's own largest rise from one state to a later one, between the reactants and the products, among the states that it calculated. In r²SCAN+rVV10 it's from the path's start to the saddle.", "eV": {"r²SCAN+rVV10": 0.1, "HSE06-D3(BJ)": 0.11, "rev-vdW-DF2": 0.1, "RPBE": 0.19, "ωB97M-V": 0.24}, "agreement": "The slab's 4 methods with dispersion span 0.14 eV.", "zero_point_term_to_add_eV": {"r²SCAN+rVV10": 0.01}}, {"quantity": "adsorption energy", "definition": "The energy of the path's start less that of the reactants apart. It's negative where the gas binds, before it reacts. Only places near the reacting sites were searched.", "eV": {"r²SCAN+rVV10": -0.18, "HSE06-D3(BJ)": -0.2, "rev-vdW-DF2": -0.12, "RPBE": 0.03, "ωB97M-V": -0.19}, "agreement": "The slab's 4 methods with dispersion agree on the sign, and span 0.08 eV, or 44% of r²SCAN+rVV10's value.", "zero_point_term_to_add_eV": {"r²SCAN+rVV10": 0.1}}, {"quantity": "reaction energy", "definition": "The energy of the path's end less that of the reactants apart. It's negative where the step releases energy. The product is the minimum in which this path ends, and may not be the lowest.", "eV": {"r²SCAN+rVV10": -1.45, "HSE06-D3(BJ)": -1.52, "rev-vdW-DF2": -1.3, "RPBE": -1.14, "ωB97M-V": -1.52}, "agreement": "The slab's 4 methods with dispersion agree on the sign, and span 0.22 eV, or 15% of r²SCAN+rVV10's value. RPBE, without dispersion, has the same sign as r²SCAN+rVV10.", "zero_point_term_to_add_eV": {"r²SCAN+rVV10": 0.22}}, {"quantity": "reaction energy to the lowest product found", "definition": "The same equation's energy, to the lowest product of a separate search over sites and conformers, which a learned potential proposed and DFT relaxed. No path to that product was calculated. This case's series take this value. Its route or site, before it relaxed: with the molecule's H brought to an N atom bonded to three Ga, and its H to a Ga atom bonded to three N, across the bond between those. In it Ga87 is bonded to H97, N83, N81 and N93; N93 is bonded to H98, Ga76, Ga78 and Ga87; H97 is bonded to Ga87; H98 is bonded to N93.", "eV": {"r²SCAN+rVV10": -1.93, "HSE06-D3(BJ)": -2.01, "rev-vdW-DF2": -1.75, "RPBE": -1.58, "ωB97M-V": -2.01}, "agreement": "The slab's 4 methods with dispersion agree on the sign, and span 0.26 eV, or 13% of r²SCAN+rVV10's value. RPBE, without dispersion, has the same sign as r²SCAN+rVV10."}], "rate_constants": {"about": "log₁₀ of rates in s⁻¹ over one saddle at one site, by harmonic transition-state theory. Each takes its method's energies, and r²SCAN+rVV10's quantum vibrations of the atoms that the zero-point terms cover, with those under 50 cm⁻¹ raised to that. The spread is that of the methods with dispersion. It isn't the whole error, since tunnelling, other paths, anharmonic motion and the other atoms' entropy are left out. None is given where a barrier is too low for the theory, or from a molecule that the method binds by under 3kT. They haven't been checked against measurements, and aren't rates of growth or etching.", "tables": [{"of": "From the gas over the saddle. It's for a free site and an ideal gas at 1 Torr, and holds while adsorbed molecules mostly desorb again. None is given where they would mostly fill the site.", "rates": [{"celsius": 100, "log10_per_second": {"r²SCAN+rVV10": 3.9, "HSE06-D3(BJ)": 4.0, "rev-vdW-DF2": 3.2, "RPBE": 0.3, "ωB97M-V": 2.1}, "spread_in_decades": 1.9}, {"celsius": 200, "log10_per_second": {"r²SCAN+rVV10": 3.8, "HSE06-D3(BJ)": 3.8, "rev-vdW-DF2": 3.2, "RPBE": 0.9, "ωB97M-V": 2.4}, "spread_in_decades": 1.4}, {"celsius": 300, "log10_per_second": {"r²SCAN+rVV10": 3.7, "HSE06-D3(BJ)": 3.8, "rev-vdW-DF2": 3.2, "RPBE": 1.4, "ωB97M-V": 2.5}, "spread_in_decades": 1.3}, {"celsius": 400, "log10_per_second": {"r²SCAN+rVV10": 3.7, "HSE06-D3(BJ)": 3.7, "rev-vdW-DF2": 3.3, "RPBE": 1.7, "ωB97M-V": 2.7}, "spread_in_decades": 1.0}]}, {"of": "Backwards from the path's end over the saddle.", "rates": [{"celsius": 100, "log10_per_second": {"r²SCAN+rVV10": -4.3, "HSE06-D3(BJ)": -5.2, "rev-vdW-DF2": -3.1, "RPBE": -3.7, "ωB97M-V": -7.0}, "spread_in_decades": 3.9}, {"celsius": 200, "log10_per_second": {"r²SCAN+rVV10": -0.7, "HSE06-D3(BJ)": -1.4, "rev-vdW-DF2": 0.3, "RPBE": -0.2, "ωB97M-V": -2.8}, "spread_in_decades": 3.1}, {"celsius": 300, "log10_per_second": {"r²SCAN+rVV10": 1.7, "HSE06-D3(BJ)": 1.1, "rev-vdW-DF2": 2.5, "RPBE": 2.1, "ωB97M-V": 0.0}, "spread_in_decades": 2.5}, {"celsius": 400, "log10_per_second": {"r²SCAN+rVV10": 3.4, "HSE06-D3(BJ)": 2.9, "rev-vdW-DF2": 4.1, "RPBE": 3.8, "ωB97M-V": 1.9}, "spread_in_decades": 2.2}]}]}, "states": {"about": "All of these are r²SCAN+rVV10's, unless a key names another method. An atom's number is its place in the cell, and a bonded neighbour is any atom within about 1.3 times the sum of the covalent radii, which at a saddle can be a mere contact. Energies count from the surface before the step, with any arriving gas far away. An imaginary wavenumber is from DFT's curvature along a direction that the optimiser's model gave, so its size is a lower limit. Stiff vibrations are the harmonic ones above 1300 cm⁻¹, of the atoms around the reacting bonds alone. A slab's gap and edges are those of the whole thin slab at its k-points, surface states and underside included, so they aren't the material's own. Where a molecule has no bound empty level, its LUMO is a state of its box. The dipole is the whole cell's, and is positive where its positive end is on top.", "in_order": [{"state": "the surface before the step", "is": "a minimum", "bonded_neighbours_Å": {"Ga88": "N94 1.81, N84 1.90, N82 1.90", "N93": "Ga87 1.81, Ga78 1.88, Ga76 1.88"}, "bader_charges_e": {"Ga88": 1.56, "N93": -1.59}, "gap_eV": {"r²SCAN+rVV10": 1.96, "HSE06-D3(BJ)": 2.84}, "band_edges_from_the_vacuum_eV": {"r²SCAN+rVV10": {"highest_filled": -5.85, "lowest_empty": -3.89}, "HSE06-D3(BJ)": {"highest_filled": -6.27, "lowest_empty": -3.43}}, "dipole_e_Å": 0.0}, {"state": "the arriving gas", "is": "a molecule of H₂", "lengths_Å": {"H98–H97": 0.74}, "stiff_vibrations_per_cm": [4432], "bonded_neighbours_Å": {"H97": "H98 0.74", "H98": "H97 0.74"}, "bader_charges_e": {"H97": 0.0, "H98": 0.0}, "homo_lumo_gap_eV": {"r²SCAN+rVV10": 10.91, "HSE06-D3(BJ)": 11.49}}, {"state": "the path's start", "is": "a minimum", "energy_eV": -0.18, "lengths_Å": {"H98–N93": 2.45, "H97–Ga88": 2.35, "H98–H97": 0.76}, "stiff_vibrations_per_cm": [4128], "bonded_neighbours_Å": {"Ga88": "N94 1.81, N84 1.90, N82 1.90", "N93": "Ga87 1.81, Ga76 1.89, Ga78 1.89", "H97": "H98 0.76", "H98": "H97 0.76"}, "bader_charges_e": {"Ga88": 1.59, "N93": -1.59, "H97": -0.06, "H98": 0.07, "sum over the atoms from the gas": 0.01}, "gap_eV": {"r²SCAN+rVV10": 2.0, "HSE06-D3(BJ)": 2.87}, "dipole_e_Å": 0.07}, {"state": "the saddle", "is": "a saddle", "energy_eV": -0.08, "lengths_Å": {"H98–N93": 1.64, "H97–Ga88": 1.93, "H98–H97": 0.86}, "angles_deg": {"H97–H98–N93": 166, "H98–H97–Ga88": 104}, "imaginary_wavenumber_per_cm": 403, "stiff_vibrations_per_cm": [2552], "bonded_neighbours_Å": {"Ga88": "N94 1.83, N82 1.93, N84 1.93, H97 1.93", "N93": "Ga87 1.84, Ga78 1.92, Ga76 1.92", "H97": "H98 0.86, Ga88 1.93", "H98": "H97 0.86"}, "bader_charges_e": {"Ga88": 1.59, "N93": -1.55, "H97": -0.29, "H98": 0.26, "sum over the atoms from the gas": -0.03}, "gap_eV": {"r²SCAN+rVV10": 2.02, "HSE06-D3(BJ)": 2.9}, "dipole_e_Å": 0.05}, {"state": "the path's end", "is": "a minimum", "energy_eV": -1.45, "lengths_Å": {"H98–N93": 1.02, "H97–Ga88": 1.57, "H98–H97": 2.4}, "stiff_vibrations_per_cm": [1882, 3456], "bonded_neighbours_Å": {"Ga88": "H97 1.57, N94 1.88, N82 2.02, N84 2.02", "N93": "H98 1.02, Ga87 1.89, Ga76 1.98, Ga78 1.98", "H97": "Ga88 1.57", "H98": "N93 1.02"}, "bader_charges_e": {"Ga88": 1.51, "N93": -1.48, "H97": -0.42, "H98": 0.4, "sum over the atoms from the gas": -0.02}, "gap_eV": {"r²SCAN+rVV10": 1.59, "HSE06-D3(BJ)": 2.45}, "dipole_e_Å": 0.03}]}, "structures": {"about": "Positions in Å of the reacting groups and the atoms that hold them, with the vacuum along +z. The slab is periodic in its plane, so two bonded atoms may be printed a cell apart. The minima and saddles are r²SCAN+rVV10's.", "the path's start": "Ga76 2.79 1.51 14.33; Ga78 5.59 3.03 14.33; N82 1.87 3.22 14.24; N84 4.66 4.73 14.24; Ga87 5.34 0.15 14.87; Ga88 2.88 4.68 14.91; N93 4.49 1.72 15.14; N94 2.02 6.26 15.14; H97 3.28 3.93 17.09; H98 3.61 3.32 16.78", "the saddle": "Ga76 2.77 1.51 14.29; Ga78 5.61 3.05 14.29; N82 1.86 3.22 14.22; N84 4.66 4.74 14.22; Ga87 5.33 0.17 14.89; Ga88 2.91 4.63 15.03; N93 4.46 1.76 15.14; N94 2.04 6.23 15.16; H97 3.48 3.57 16.53; H98 3.86 2.89 16.18", "the path's end": "Ga76 2.72 1.53 14.27; Ga78 5.61 3.10 14.27; N82 1.88 3.24 14.24; N84 4.63 4.74 14.24; Ga87 5.40 0.04 14.85; Ga88 2.91 4.63 15.30; N93 4.51 1.68 15.11; N94 2.02 6.27 15.12; H97 3.24 3.99 16.69; H98 4.36 1.95 16.09"}, "run_times": ["search for the step's paths with the learned potential PET-MAD and D3(BJ) (98 atoms): 1,521 s on 16 vCPUs (Intel Xeon).", "first guesses at the step's saddles with the learned potential PET-MAD and D3(BJ) (98 atoms): 243 s on 16 vCPUs (AMD EPYC).", "searches for saddles and their ends with a learned potential, and not DFT, 3 runs (98 atoms): 3 to 131 s each on one shared H100.", "turning groups about their bonds, with no energies: 2 s on 4 vCPUs (AMD EPYC).", "relaxations with a learned potential, and not DFT, 2 runs (98 atoms): 30 to 37 s each on one shared H100.", "checks of the proposed structures with the learned potential PET-MAD and D3(BJ), 2 runs (98 atoms): 18 to 45 s each on 8 vCPUs (AMD EPYC).", "r²SCAN+rVV10 relaxation in our DFT code, with the learned potential PET-MAD choosing the steps, 6 runs (96 to 98 atoms): 32 to 97 s each on 16 vCPUs (AMD EPYC, Intel Xeon).", "r²SCAN+rVV10 single point in our DFT code, with a search for lower electronic states, 9 runs (96 to 98 atoms): 41 to 126 s each on 16 vCPUs (AMD EPYC, AMD EPYC 9755, Intel Xeon).", "r²SCAN+rVV10 relaxation of a molecule in our DFT code, with the learned potential PET-MAD choosing the steps (2 atoms): 11 s on 8 vCPUs (AMD EPYC).", "r²SCAN+rVV10 single point of a molecule in our DFT code, with a search for lower electronic states (2 atoms): 13 s on 8 vCPUs (AMD EPYC).", "r²SCAN+rVV10 search for saddles and their ends in our DFT code, with the learned potential PET-MAD choosing the steps (98 atoms): 353 s on 16 vCPUs (Intel Xeon).", "search for the lowest product with the learned potential PET-MAD and D3(BJ) (98 atoms): 190 s on 16 vCPUs (AMD EPYC).", "rev-vdW-DF2 single point in our DFT code, with a search for lower electronic states, 2 runs (96 to 98 atoms): 33 to 40 s each on 16 vCPUs (AMD EPYC).", "RPBE single point in our DFT code, with a search for lower electronic states, 2 runs (96 to 98 atoms): 20 to 55 s each on 16 vCPUs (AMD EPYC, Intel Xeon).", "HSE06-D3(BJ) single point in our DFT code, with a search for lower electronic states (98 atoms): 12 s on one H100.", "ωB97M-V single point in our DFT code, with a search for lower electronic states (98 atoms): 21 s on one H100.", "rev-vdW-DF2 single point of a molecule in our DFT code, with a search for lower electronic states (2 atoms): 9 s on 8 vCPUs (AMD EPYC).", "RPBE single point of a molecule in our DFT code, with a search for lower electronic states (2 atoms): 5 s on 8 vCPUs (AMD EPYC).", "HSE06-D3(BJ) single point of a molecule in our DFT code, with a search for lower electronic states (2 atoms): 15 s on 8 vCPUs (AMD EPYC).", "ωB97M-V single point of a molecule in our DFT code, with a search for lower electronic states (2 atoms): 31 s on 8 vCPUs (AMD EPYC).", "HSE06-D3(BJ) single point in our DFT code, with a search for lower electronic states (96 atoms): 11 s on one H200.", "ωB97M-V single point in our DFT code, with a search for lower electronic states (96 atoms): 16 s on one H200.", "rev-vdW-DF2 single points on 3 structures in our DFT code, with a search for lower electronic states (98 atoms): 101 s on 16 vCPUs (AMD EPYC).", "RPBE single points on 3 structures in our DFT code, with a search for lower electronic states (98 atoms): 83 s on 16 vCPUs (AMD EPYC).", "HSE06-D3(BJ) single points on 3 structures in our DFT code, with a search for lower electronic states (98 atoms): 34 s on one H100.", "ωB97M-V single points on 3 structures in our DFT code, with a search for lower electronic states (98 atoms): 60 s on one H100.", "r²SCAN+rVV10 force constants by finite differences in our DFT code, 4 runs (96 to 98 atoms): 276 to 629 s each on 16 vCPUs (AMD EPYC, Intel Xeon).", "r²SCAN+rVV10 force constants by finite differences in our DFT code (2 atoms): 19 s on 8 vCPUs (AMD EPYC)."]}